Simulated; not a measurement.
{"formula": "Ag3BO3", "space_group": "R-3c", "property": "electronic permittivity and Born charges", "method": {"name": "HSE06 perturbation theory, with the ions held, on the structure from r²SCAN", "program": "dft", "known_error": "In our tests of HSE06 on 19 crystals without moments, the electronic permittivity was typically 2% from the measured one, and at worst 35% too low."}, "notes": ["The indices and the reflectance, at normal incidence, hold well below the gap and above the vibrations, and the polarisability is by Clausius and Mossotti's relation. A single permittivity is a mean over directions, and the single index and the reflectance follow from the mean electronic permittivity. The principal indices are listed lowest first, and the birefringence is their spread.", "Tensors have x along a and y in the plane of a and b, and a Born tensor is that of the atom at its site's listed position, with a row for each direction of the field.", "The structure's stability wasn't tested in HSE06.", "The remaining notes are on the crystal's structure and ground state.", "r²SCAN puts Cu's and Ag's filled d levels too high, so such a compound's gap is typically 0.8 to 1.5 eV too narrow, and can close."], "caution": "Some of these results are doubtful; see the notes after them.", "structure": {"cell": {"a": 9.93, "c": 13.399}, "sites": [["Ag", "36f", 0.0025, 0.4945, 0.1232], ["B", "12c", 0, 0, 0.1252], ["O", "36f", 0.0093, 0.143, 0.1247]], "relaxed_in": "r²SCAN", "starting_structure": "a measured one from the Crystallography Open Database"}, "values": {"electronic_permittivity": 4.43, "refractive_index": 2.11, "principal_refractive_indices": [2.015, 2.15, 2.15], "birefringence": 0.135, "reflectance_below_the_gap": 0.127, "electronic_polarisability_Å3_per_formula_unit": 12.2, "electronic_permittivity_tensor": [[4.62, 0, 0], [0, 4.62, 0], [0, 0, 4.06]], "born_charges_e": [{"site": "Ag", "mean": 1.17, "tensor": [[1.52, 0.28, -0.26], [0.22, 0.79, 0.09], [-0.23, 0.04, 1.21]]}, {"site": "B", "mean": 2.16, "tensor": [[3.07, 0.06, 0], [-0.06, 3.07, 0], [0, 0, 0.33]]}, {"site": "O", "mean": -1.89, "tensor": [[-1.8, 0.38, -0.14], [0.54, -2.56, 0.01], [-0.07, -0.04, -1.33]]}]}, "ground_state": {"method": "r²SCAN", "program": "dft", "energy_above_hull_meV_per_atom": 0, "magnetic_order": "none"}, "notes_on_the_results": {"notes": ["Where the gap without exact exchange is narrow or closed, as it is here, HSE06's electronic permittivity can be far off."]}, "run_times": {"this_property": ["HSE06 single point (28 atoms, 3×3×3 k-mesh): 38 s on 16 vCPUs (AMD EPYC).", "HSE06 DFPT permittivity and Born charges with their ground state (28 atoms, 3×3×3 k-mesh, further k-points of its own for the field's response): 2.6 min on 32 vCPUs (AMD EPYC).", "Together these used 95 vCPU-minutes."]}}